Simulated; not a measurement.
{"material": "amorphous Sc₂O₃ on monolayer WSe₂", "family": "amorphous insulators on monolayer channels", "design": {"channel": "WSe2", "host": "Sc", "guest": null, "share": 0.3, "nitrogen": 0}, "what": "one periodic stack of amorphous Sc₂O₃ and monolayer WSe₂, with two interfaces", "formula": "Sc50W12H8O79Se24", "method": "A stack is periodic, with one perfect trigonal prismatic sheet of 12 formula units between the two faces of a film of the insulator. The film was melted and quenched alone by the learned potential PET-MAD, with every mass set to 25 u, and four hydrogens on each face, which extra anions balance (two H₂O in an oxide). Restraints kept it within 21 Å, the anions apart, and each hydrogen on an anion near its face. That potential, with D3's dispersion, laid the sheet on the film and set the stack's height. Then r²SCAN+rVV10 relaxed its atoms for up to about eight steps at Γ, and r²SCAN at one other k-point lined up the sheet and the film's middle by the potentials at their atoms. The insulator's edges are medians over 6 cells of the glass alone, which PET-MAD quenched and r²SCAN relaxed. They are from PBE0 with 1/ε∞ of exact exchange, in one snapshot of PET-MAD's zero-point and 300 K vibrations. The sheet is cut from the 2H crystal, as r²SCAN+rVV10 relaxes that. Its edges are the free sheet's in HSE06, each moved as spin–orbit coupling moves r²SCAN's. The code is our DFT code, but for the crystal, the spin–orbit shifts and the glass's ε∞, which are VASP's.", "check_against_measurements": {"summary": "This method failed its check, against 20 barriers for holes by photoemission on MoS₂ and WS₂ of one or more layers. A change of insulator was 1.31 eV off (root mean square), where 0.5 was allowed and predicting no change gives 1.28. The values were 1.0 eV off, and the worst, one each of TiO₂ and ZnO, 2.5 eV. Three changes of channel on silica were 0.95 eV off, against 0.57. Six conduction edges by internal photoemission were from 0.4 eV too low to 1.4 eV too high. These figures are from before hydrogen was tethered to the anions in the melt. The channel's gap, which the barrier for electrons subtracts, is unchecked, as are the density, the permittivity and the bonds.", "properties": {}}, "caveats": ["The barriers rest on the dipoles of the film's faces, which the potential and the assumed amount of hydrogen set, and the standard errors leave that out. The potential feels no long-range field, and nothing keeps a film unpolarised. So a stack's barriers are for the film's middle, between faces whose own can differ by 2 eV. An insulator that is grown on a sheet may meet it quite differently, and its screening of the sheet's gap isn't included.", "A stack has a gap if r²SCAN gives it over 0.3 eV at its one k-point. The others are averaged in, and the mean is unsound if they are the majority.", "By our own rule, a cell is partly crystallised if its cations' strongest Bragg peak is over half a perfect crystal's. Glassy ones have 0.15 to 0.4 of it, and some lie between.", "The hybrid's gaps of these glasses can miss those of real films by about 2 eV either way. Silica's is 9.9 eV against a measured 8.9 (Afanas'ev and Stesmans, 2000).", "The quick quench leaves defects in some films, such as molecules of water, or silicon with under four anions."], "this_stack": {"electron_barrier_ev": 1.493, "hole_barrier_ev": 2.521, "r2scan_gap_at_one_k_point_ev": 2.275}, "mean_of_all_stacks": {"electron_barrier_ev": 1.898, "hole_barrier_ev": 2.117, "percent_with_a_gap": 100.0}, "partly_crystallised": false, "strongest_bragg_peak_of_the_cations": 0.205, "closest_pair_across_without_hydrogen": {"atoms": "Se–O", "angstrom": 2.99}, "hydrogens_on_no_anion": 0, "quench_ps": 13.8, "structure_from_learned_potential": {"lattice_angstrom": [[11.424, 0.0, 0.0], [-5.712, 9.894, 0.0], [0.0, 0.0, 24.392]], "sites_fractional": [["W", 0.1436, 0.6613, 0.0707], ["Se", 0.8109, 0.3285, 0.0024], ["Se", 0.8112, 0.3291, 0.1389], ["W", 0.3114, 0.9954, 0.0712], ["Se", 0.9774, 0.6616, 0.0025], ["Se", 0.9769, 0.6607, 0.139], ["W", 0.1451, 0.1627, 0.0711], ["Se", 0.8121, 0.829, 0.0027], ["Se", 0.8105, 0.8282, 0.1379], ["W", 0.3083, 0.4927, 0.0701], ["Se", 0.9787, 0.1619, 0.0028], ["Se", 0.978, 0.163, 0.1386], ["W", 0.4773, 0.8297, 0.07], ["Se", 0.1433, 0.4947, 0.002], ["Se", 0.1437, 0.4949, 0.139], ["W", 0.4776, 0.3283, 0.0712], ["Se", 0.1446, 0.995, 0.0034], ["Se", 0.1447, 0.996, 0.139], ["W", 0.6443, 0.6603, 0.07], ["Se", 0.3115, 0.3278, 0.0029], ["Se", 0.3107, 0.3289, 0.1395], ["W", 0.8112, 0.9963, 0.0708], ["Se", 0.4771, 0.6613, 0.0021], ["Se", 0.4743, 0.659, 0.1359], ["W", 0.6443, 0.1626, 0.0708], ["Se", 0.3103, 0.8288, 0.0025], ["Se", 0.311, 0.8279, 0.1388], ["W", 0.8105, 0.4949, 0.0707], ["Se", 0.4773, 0.1619, 0.0028], ["Se", 0.4779, 0.1619, 0.1396], ["W", 0.9783, 0.8277, 0.0712], ["Se", 0.6438, 0.4937, 0.0022], ["Se", 0.6441, 0.4953, 0.139], ["W", 0.9776, 0.3292, 0.0706], ["Se", 0.645, 0.9961, 0.0024], ["Se", 0.6441, 0.9957, 0.1384], ["Sc", 0.3158, 0.8166, 0.5293], ["O", 0.1342, 0.8033, 0.4963], ["Sc", 0.7256, 0.699, 0.7655], ["O", 0.4679, 0.697, 0.6165], ["Sc", 0.0271, 0.8065, 0.7158], ["Sc", 0.139, 0.1312, 0.4032], ["Sc", 0.1794, 0.2708, 0.837], ["Sc", 0.0973, 0.4602, 0.5308], ["O", 0.8202, 0.9783, 0.5459], ["O", 0.0433, 0.2997, 0.4813], ["O", 0.6486, 0.6584, 0.5654], ["O", 0.5716, 0.0117, 0.7221], ["Sc", 0.8185, 0.5223, 0.6684], ["O", 0.9163, 0.3145, 0.5677], ["O", 0.3441, 0.5684, 0.2875], ["O", 0.121, 0.3791, 0.7769], ["O", 0.6144, 0.6553, 0.3311], ["O", 0.9794, 0.5332, 0.4855], ["O", 0.1025, 0.4391, 0.6748], ["Sc", 0.9642, 0.1427, 0.2976], ["O", 0.557, 0.5933, 0.7162], ["O", 0.4911, 0.1012, 0.3934], ["Sc", 0.1204, 0.2567, 0.7145], ["O", 0.2656, 0.6189, 0.4967], ["O", 0.7893, 0.6198, 0.4822], ["O", 0.6203, 0.8105, 0.238], ["O", 0.4045, 0.8966, 0.6077], ["O", 0.0016, 0.6191, 0.6984], ["O", 0.1237, 0.8312, 0.2526], ["Sc", 0.637, 0.4825, 0.5402], ["O", 0.2523, 0.347, 0.3963], ["O", 0.0236, 0.9642, 0.4616], ["O", 0.2109, 0.5657, 0.3917], ["Sc", 0.2752, 0.1074, 0.7203], ["O", 0.2476, 0.4626, 0.5809], ["O", 0.3744, 0.4251, 0.825], ["O", 0.5027, 0.8133, 0.5149], ["Sc", 0.3965, 0.3732, 0.4513], ["Sc", 0.7743, 0.4563, 0.8005], ["Sc", 0.8732, 0.367, 0.3065], ["O", 0.0881, 0.7281, 0.3703], ["Sc", 0.7314, 0.9882, 0.7247], ["Sc", 0.2889, 0.3804, 0.3142], ["O", 0.6488, 0.5318, 0.8151], ["Sc", 0.6376, 0.6967, 0.6481], ["O", 0.4478, 0.2263, 0.7631], ["O", 0.7773, 0.9714, 0.3141], ["Sc", 0.9338, 0.2836, 0.6477], ["O", 0.6832, 0.4274, 0.7274], ["O", 0.6539, 0.1038, 0.5571], ["Sc", 0.7561, 0.9722, 0.3941], ["Sc", 0.6596, 0.6302, 0.4082], ["O", 0.0598, 0.9838, 0.6841], ["Sc", 0.8587, 0.1543, 0.5117], ["Sc", 0.9529, 0.9786, 0.621], ["O", 0.4914, 0.5891, 0.4557], ["Sc", 0.2624, 0.2904, 0.5993], ["Sc", 0.9858, 0.6684, 0.5468], ["O", 0.331, 0.8331, 0.4348], ["O", 0.0742, 0.3611, 0.314], ["O", 0.9536, 0.8564, 0.3242], ["Sc", 0.4921, 0.419, 0.76], ["O", 0.8388, 0.2062, 0.2592], ["Sc", 0.381, 0.9037, 0.6943], ["O", 0.6824, 0.3216, 0.4901], ["O", 0.9002, 0.1786, 0.724], ["Sc", 0.1922, 0.5966, 0.3113], ["Sc", 0.8041, 0.4635, 0.4338], ["O", 0.3604, 0.0719, 0.294], ["O", 0.7311, 0.8671, 0.7772], ["Sc", 0.4236, 0.1076, 0.5918], ["Sc", 0.3232, 0.9239, 0.3638], ["O", 0.179, 0.9879, 0.373], ["O", 0.3456, 0.7956, 0.3125], ["Sc", 0.1907, 0.0079, 0.5075], ["O", 0.0467, 0.1876, 0.626], ["O", 0.287, 0.6988, 0.7087], ["O", 0.4542, 0.3696, 0.2986], ["O", 0.9223, 0.738, 0.7892], ["Sc", 0.1152, 0.5512, 0.7424], ["O", 0.9787, 0.0103, 0.244], ["Sc", 0.7309, 0.3036, 0.5752], ["Sc", 0.6547, 0.518, 0.2992], ["O", 0.9791, 0.2235, 0.8621], ["Sc", 0.9608, 0.6841, 0.297], ["Sc", 0.5056, 0.248, 0.3431], ["O", 0.1415, 0.649, 0.582], ["O", 0.7277, 0.0904, 0.45], ["O", 0.1623, 0.1781, 0.3132], ["O", 0.4271, 0.4113, 0.5356], ["O", 0.2448, 0.1085, 0.5801], ["O", 0.4244, 0.1003, 0.6729], ["O", 0.3007, 0.297, 0.6789], ["O", 0.963, 0.484, 0.7999], ["Sc", 0.1386, 0.6653, 0.4366], ["O", 0.8163, 0.7052, 0.6839], ["Sc", 0.5049, 0.7528, 0.3072], ["O", 0.7359, 0.9075, 0.6492], ["Sc", 0.5994, 0.212, 0.7247], ["O", 0.5616, 0.4063, 0.4073], ["O", 0.5573, 0.8321, 0.3834], ["Sc", 0.4383, 0.5997, 0.541], ["Sc", 0.5981, 0.9127, 0.5824], ["Sc", 0.9141, 0.2874, 0.798], ["O", 0.2791, 0.1765, 0.4621], ["O", 0.3876, 0.0231, 0.5148], ["O", 0.6855, 0.3501, 0.3086], ["O", 0.8998, 0.3872, 0.3881], ["Sc", 0.9829, 0.823, 0.4006], ["O", 0.7872, 0.8249, 0.4269], ["O", 0.964, 0.1395, 0.385], ["Sc", 0.569, 0.1167, 0.4685], ["O", 0.2253, 0.9087, 0.7331], ["O", 0.8109, 0.5191, 0.5853], ["O", 0.006, 0.5442, 0.2765], ["O", 0.7986, 0.6549, 0.2525], ["O", 0.5579, 0.3036, 0.588], ["Sc", 0.8312, 0.8244, 0.5097], ["Sc", 0.2613, 0.6133, 0.6348], ["O", 0.1929, 0.1695, 0.8982], ["O", 0.7242, 0.2615, 0.7943], ["O", 0.1674, 0.1659, 0.7719], ["Sc", 0.1338, 0.0016, 0.2874], ["Sc", 0.8094, 0.8438, 0.2674], ["O", 0.9671, 0.842, 0.5675], ["Sc", 0.4164, 0.7152, 0.4347], ["Sc", 0.0601, 0.3524, 0.3999], ["O", 0.814, 0.6027, 0.3692], ["O", 0.7711, 0.3076, 0.6593], ["H", 0.5726, 0.7435, 0.2099], ["H", 0.7517, 0.1302, 0.2504], ["H", 0.1863, 0.8168, 0.2314], ["H", 0.3989, 0.06, 0.2608], ["H", 0.4439, 0.4714, 0.8522], ["H", 0.9369, 0.1602, 0.8916], ["H", 0.2602, 0.1434, 0.9023], ["H", 0.9612, 0.7857, 0.8228]]}, "structure_after_r2scan": {"lattice_angstrom": [[11.424, 0.0, 0.0], [-5.712, 9.894, 0.0], [0.0, 0.0, 24.392]], "sites_fractional": [["W", 0.1288, 0.655, 0.0676], ["Se", 0.7954, 0.3229, 0.9988], ["Se", 0.7953, 0.3227, 0.136], ["W", 0.2951, 0.9885, 0.0677], ["Se", 0.9624, 0.6558, 0.9992], ["Se", 0.9626, 0.6547, 0.1364], ["W", 0.1295, 0.1553, 0.0678], ["Se", 0.7966, 0.8225, 0.9996], ["Se", 0.7969, 0.8225, 0.1355], ["W", 0.293, 0.4869, 0.0674], ["Se", 0.9625, 0.1551, 0.9996], ["Se", 0.9626, 0.1568, 0.1359], ["W", 0.4628, 0.8235, 0.0672], ["Se", 0.1281, 0.4886, 0.9987], ["Se", 0.1276, 0.4881, 0.1364], ["W", 0.4618, 0.3229, 0.0678], ["Se", 0.1286, 0.9882, 0.9994], ["Se", 0.1304, 0.9898, 0.1365], ["W", 0.6292, 0.6548, 0.0675], ["Se", 0.2952, 0.3223, 0.9993], ["Se", 0.2948, 0.3219, 0.1367], ["W", 0.7953, 0.9893, 0.0679], ["Se", 0.4617, 0.6548, 0.9991], ["Se", 0.4591, 0.6533, 0.134], ["W", 0.6291, 0.1561, 0.0673], ["Se", 0.2953, 0.8222, 0.9991], ["Se", 0.296, 0.8219, 0.1361], ["W", 0.7951, 0.4891, 0.0677], ["Se", 0.4615, 0.156, 0.9992], ["Se", 0.4624, 0.1558, 0.1361], ["W", 0.9638, 0.8223, 0.0682], ["Se", 0.6284, 0.4886, 0.999], ["Se", 0.6285, 0.4886, 0.1365], ["W", 0.9618, 0.3228, 0.0674], ["Se", 0.6296, 0.9896, 0.9988], ["Se", 0.6288, 0.9904, 0.136], ["Sc", 0.3208, 0.8185, 0.5302], ["O", 0.1398, 0.8056, 0.4979], ["Sc", 0.7289, 0.6989, 0.7664], ["O", 0.4727, 0.6993, 0.6168], ["Sc", 0.0303, 0.8071, 0.7173], ["Sc", 0.1418, 0.1327, 0.4038], ["Sc", 0.183, 0.2712, 0.8385], ["Sc", 0.1013, 0.4628, 0.5317], ["O", 0.8222, 0.9789, 0.547], ["O", 0.0472, 0.3018, 0.482], ["O", 0.654, 0.6618, 0.5654], ["O", 0.5775, 0.0149, 0.7227], ["Sc", 0.823, 0.5244, 0.6695], ["O", 0.9218, 0.3171, 0.5689], ["O", 0.3495, 0.5712, 0.2895], ["O", 0.1259, 0.382, 0.7783], ["O", 0.6208, 0.6617, 0.3307], ["O", 0.9837, 0.5356, 0.4867], ["O", 0.1073, 0.4412, 0.6763], ["Sc", 0.9671, 0.1435, 0.2977], ["O", 0.5616, 0.5948, 0.7166], ["O", 0.4939, 0.104, 0.3949], ["Sc", 0.1249, 0.2598, 0.7158], ["O", 0.2706, 0.6214, 0.4977], ["O", 0.7948, 0.6228, 0.4825], ["O", 0.6212, 0.8089, 0.236], ["O", 0.4105, 0.8992, 0.6085], ["O", 0.0073, 0.622, 0.6985], ["O", 0.133, 0.8339, 0.2551], ["Sc", 0.6418, 0.484, 0.5405], ["O", 0.2556, 0.3489, 0.3968], ["O", 0.0273, 0.9659, 0.4628], ["O", 0.2149, 0.5684, 0.3929], ["Sc", 0.2791, 0.1089, 0.7212], ["O", 0.2512, 0.4642, 0.5818], ["O", 0.3779, 0.4255, 0.826], ["O", 0.5073, 0.816, 0.5152], ["Sc", 0.3999, 0.3761, 0.4519], ["Sc", 0.7794, 0.4606, 0.8021], ["Sc", 0.8761, 0.3685, 0.3069], ["O", 0.0865, 0.7277, 0.3722], ["Sc", 0.7373, 0.9912, 0.7254], ["Sc", 0.2916, 0.3813, 0.3147], ["O", 0.6504, 0.5321, 0.8164], ["Sc", 0.6429, 0.6996, 0.6487], ["O", 0.453, 0.2279, 0.7636], ["O", 0.7787, 0.972, 0.3137], ["Sc", 0.9387, 0.2859, 0.649], ["O", 0.6876, 0.4311, 0.7286], ["O", 0.6588, 0.1069, 0.5573], ["Sc", 0.7583, 0.9735, 0.3941], ["Sc", 0.6625, 0.633, 0.4077], ["O", 0.0624, 0.9844, 0.6852], ["Sc", 0.862, 0.1554, 0.5128], ["Sc", 0.956, 0.9795, 0.6219], ["O", 0.495, 0.5915, 0.456], ["Sc", 0.2639, 0.291, 0.6002], ["Sc", 0.9907, 0.671, 0.5479], ["O", 0.3343, 0.835, 0.4354], ["O", 0.079, 0.3634, 0.3148], ["O", 0.956, 0.8595, 0.3244], ["Sc", 0.4959, 0.4202, 0.761], ["O", 0.8407, 0.2062, 0.2606], ["Sc", 0.3865, 0.9069, 0.6951], ["O", 0.6873, 0.3248, 0.4908], ["O", 0.9057, 0.1821, 0.725], ["Sc", 0.1953, 0.5966, 0.312], ["Sc", 0.8081, 0.4667, 0.4341], ["O", 0.3643, 0.0759, 0.2952], ["O", 0.7394, 0.8693, 0.7768], ["Sc", 0.4283, 0.1101, 0.5927], ["Sc", 0.3276, 0.928, 0.365], ["O", 0.1818, 0.9884, 0.3742], ["O", 0.345, 0.7975, 0.312], ["Sc", 0.1968, 0.0108, 0.5076], ["O", 0.051, 0.1895, 0.6272], ["O", 0.2927, 0.7013, 0.7093], ["O", 0.4584, 0.3724, 0.3006], ["O", 0.9228, 0.7287, 0.7905], ["Sc", 0.1213, 0.5542, 0.7439], ["O", 0.982, 0.0112, 0.2439], ["Sc", 0.7371, 0.3071, 0.5758], ["Sc", 0.6589, 0.521, 0.2994], ["O", 0.984, 0.2249, 0.8631], ["Sc", 0.965, 0.6868, 0.2976], ["Sc", 0.5104, 0.2518, 0.3443], ["O", 0.1467, 0.6512, 0.583], ["O", 0.7322, 0.0924, 0.4509], ["O", 0.165, 0.1787, 0.3144], ["O", 0.4314, 0.4139, 0.5363], ["O", 0.2495, 0.1107, 0.5805], ["O", 0.4286, 0.1023, 0.6737], ["O", 0.3039, 0.2971, 0.6794], ["O", 0.9678, 0.487, 0.8002], ["Sc", 0.1422, 0.6681, 0.4376], ["O", 0.8204, 0.7074, 0.6848], ["Sc", 0.509, 0.7577, 0.3064], ["O", 0.7407, 0.9104, 0.6501], ["Sc", 0.6053, 0.2153, 0.7254], ["O", 0.5661, 0.4093, 0.4086], ["O", 0.559, 0.835, 0.3832], ["Sc", 0.4421, 0.6015, 0.5414], ["Sc", 0.603, 0.9144, 0.5828], ["Sc", 0.9194, 0.2909, 0.7994], ["O", 0.2834, 0.1789, 0.4623], ["O", 0.3926, 0.0249, 0.5156], ["O", 0.6906, 0.3543, 0.3104], ["O", 0.9046, 0.3903, 0.3888], ["Sc", 0.9851, 0.8257, 0.401], ["O", 0.7903, 0.8273, 0.4276], ["O", 0.9664, 0.1406, 0.3851], ["Sc", 0.5733, 0.1184, 0.4695], ["O", 0.2288, 0.9106, 0.7336], ["O", 0.8154, 0.5211, 0.5859], ["O", 0.0095, 0.5464, 0.2783], ["O", 0.8032, 0.6574, 0.2524], ["O", 0.5632, 0.3064, 0.589], ["Sc", 0.8333, 0.8243, 0.5107], ["Sc", 0.2657, 0.6146, 0.6359], ["O", 0.2005, 0.1623, 0.8957], ["O", 0.7303, 0.2658, 0.7947], ["O", 0.1725, 0.1691, 0.7726], ["Sc", 0.1361, 0.003, 0.2874], ["Sc", 0.8109, 0.8439, 0.267], ["O", 0.9693, 0.8426, 0.5687], ["Sc", 0.418, 0.7153, 0.4343], ["Sc", 0.0629, 0.3534, 0.4005], ["O", 0.8145, 0.6045, 0.3689], ["O", 0.7753, 0.31, 0.6602], ["H", 0.5722, 0.7396, 0.2089], ["H", 0.7545, 0.1273, 0.2532], ["H", 0.2127, 0.8254, 0.2513], ["H", 0.4045, 0.0672, 0.2617], ["H", 0.4463, 0.4682, 0.8539], ["H", 0.9428, 0.1634, 0.8932], ["H", 0.2516, 0.1168, 0.8921], ["H", 0.9595, 0.7719, 0.8251]]}, "definitions": "The barrier for holes is the channel's valence edge less the insulator's, and that for electrons is the insulator's conduction edge less the channel's. By our own rule, the glass's valence edge passes over one filled level for every 20 anions, which in oxides usually puts it 0.2 to 0.7 eV under the highest, and with nitrogen can put it further. Its conduction edge passes over up to as many empty levels that are spread over fewer than ten atoms.", "run_times": ["r²SCAN and HSE06 on the channel in our DFT code, 2 runs (3 to 12 atoms): 24 to 45 s each on 16 vCPUs (AMD EPYC, Intel Xeon).", "melt, quench and vibrations of the glass with PET-MAD, 6 runs (105 atoms): 959 to 2,937 s each on 4 vCPUs (AMD EPYC, Intel Xeon).", "r²SCAN relaxation of the glass in our DFT code, 6 runs (105 atoms): 75 to 466 s each on 16 vCPUs (AMD EPYC, Intel Xeon).", "levels of the glass in our DFT code, once with HSE06 and twice with dielectric-dependent PBE0, 6 runs (105 atoms): 253 to 497 s each on 16 vCPUs (AMD EPYC).", "melt and quench of the film with PET-MAD, 16 runs (137 atoms): 1,564 to 3,142 s each on 4 vCPUs (AMD EPYC).", "relaxation of the sheet on the film with PET-MAD and D3, 16 runs (173 atoms): 366 to 597 s each on 4 vCPUs (AMD EPYC, Intel Xeon).", "r²SCAN+rVV10 relaxation of the stack in our DFT code, 16 runs (173 atoms): 78 to 291 s each on 16 vCPUs (AMD EPYC, Intel Xeon)."]}